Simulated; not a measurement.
{"formula": "Sb2Te3", "space_group": "C2/m", "property": "shifts of the vibrations at Γ with pressure", "method": {"name": "harmonic modes at Γ, from force constants by displacements in r²SCAN+rVV10, in cells with 1% less and more volume, with the shape and atoms relaxed", "program": "The DFT code, with our own scripts for the modes and their slopes", "known_error": "In our tests on 14 insulators without moments, half of 62 measured slopes, all under 10 cm⁻¹ per GPa, were met within 0.4, and nine in ten within 1.1."}, "notes": ["A Grüneisen parameter is −d ln ν/d ln V, and a slope is that times the frequency over the bulk modulus, both at zero pressure and 0 K.", "Under 50 cm⁻¹ neither a Grüneisen parameter nor a slope counts as a value, since a small error in the forces can change them much.", "In our tests, two codes' Grüneisen parameters differed by up to 0.15 for lines above 170 cm⁻¹, and mostly by up to 0.4 for those from 90 to 150, and none under 90 was compared. For a line near 90 cm⁻¹ that pressure softens fast, they were −5.9 and −4.4.", "Polar modes are taken at their transverse frequencies.", "The cell's angles change too, so the axes' changes needn't add up to the volume's.", "The values leave out spin–orbit coupling.", "The remaining notes are on the crystal's structure and ground state.", "Without spin–orbit coupling, a narrow gap in r²SCAN+rVV10 of a compound of Sb, Te, Hg or Tl can be too wide as well as too narrow.", "With spin–orbit coupling a gap in r²SCAN+rVV10 is usually too narrow, so it needn't be nearer the real one than the gap without."], "caution": "Some of these results are doubtful; see the notes after them.", "values": {"highest_mode_slope_cm-1_per_GPa": -2.5, "highest_mode_gruneisen_parameter": -0.27, "least_gruneisen_parameter_of_modes_from_50_cm-1": -0.5, "modes": [{"frequency_cm-1": 31, "symmetry": "Bg", "allowed_in": "Raman", "gruneisen_parameter": null, "slope_cm-1_per_GPa": null, "kinetic_energy_and_motion": "Sb 74%, Te 26%"}, {"frequency_cm-1": 34, "symmetry": "Ag", "allowed_in": "Raman", "gruneisen_parameter": null, "slope_cm-1_per_GPa": null, "kinetic_energy_and_motion": "Te 52%, Sb 48%"}, {"frequency_cm-1": 35, "symmetry": "Au", "allowed_in": "infrared", "gruneisen_parameter": null, "slope_cm-1_per_GPa": null, "kinetic_energy_and_motion": "Sb 70%, Te 30%"}, {"frequency_cm-1": 40, "symmetry": "Bg", "allowed_in": "Raman", "gruneisen_parameter": null, "slope_cm-1_per_GPa": null, "kinetic_energy_and_motion": "Sb 61%, Te 39%"}, {"frequency_cm-1": 41, "symmetry": "Bu", "allowed_in": "infrared", "gruneisen_parameter": null, "slope_cm-1_per_GPa": null, "kinetic_energy_and_motion": "Te 71%, Sb 29%"}, {"frequency_cm-1": 42, "symmetry": "Ag", "allowed_in": "Raman", "gruneisen_parameter": null, "slope_cm-1_per_GPa": null, "kinetic_energy_and_motion": "Te 51%, Sb 49%"}, {"frequency_cm-1": 55, "symmetry": "Bu", "allowed_in": "infrared", "gruneisen_parameter": 0.9, "slope_cm-1_per_GPa": 2.7, "kinetic_energy_and_motion": "Te 55%, Sb 45%"}, {"frequency_cm-1": 62, "symmetry": "Ag", "allowed_in": "Raman", "gruneisen_parameter": 0.5, "slope_cm-1_per_GPa": 1.5, "kinetic_energy_and_motion": "Te 55%, Sb 45%"}, {"frequency_cm-1": 73, "symmetry": "Bu", "allowed_in": "infrared", "gruneisen_parameter": 1.4, "slope_cm-1_per_GPa": 5.6, "kinetic_energy_and_motion": "Te 75%, Sb 25%"}, {"frequency_cm-1": 74, "symmetry": "Ag", "allowed_in": "Raman", "gruneisen_parameter": 1.0, "slope_cm-1_per_GPa": 4.0, "kinetic_energy_and_motion": "Te 60%, Sb 40%"}, {"frequency_cm-1": 75, "symmetry": "Au", "allowed_in": "infrared", "gruneisen_parameter": 0.6, "slope_cm-1_per_GPa": 2.6, "kinetic_energy_and_motion": "Te 54%, Sb 46%; stretches Sb–Te"}, {"frequency_cm-1": 79, "symmetry": "Ag", "allowed_in": "Raman", "gruneisen_parameter": 2.2, "slope_cm-1_per_GPa": 9.3, "kinetic_energy_and_motion": "Te 89%"}, {"frequency_cm-1": 88, "symmetry": "Bg", "allowed_in": "Raman", "gruneisen_parameter": 1.0, "slope_cm-1_per_GPa": 4.7, "kinetic_energy_and_motion": "Te 90%; stretches Sb–Te"}, {"frequency_cm-1": 91, "symmetry": "Ag", "allowed_in": "Raman", "gruneisen_parameter": 0.8, "slope_cm-1_per_GPa": 3.9, "kinetic_energy_and_motion": "Te 87%; stretches Sb–Te"}, {"frequency_cm-1": 96, "symmetry": "Au", "allowed_in": "infrared", "gruneisen_parameter": 0.8, "slope_cm-1_per_GPa": 3.8, "kinetic_energy_and_motion": "Te 98%"}, {"frequency_cm-1": 97, "symmetry": "Bu", "allowed_in": "infrared", "gruneisen_parameter": 0.1, "slope_cm-1_per_GPa": 0.8, "kinetic_energy_and_motion": "Te 90%"}, {"frequency_cm-1": 100, "symmetry": "Bg", "allowed_in": "Raman", "gruneisen_parameter": 0.5, "slope_cm-1_per_GPa": 2.6, "kinetic_energy_and_motion": "Te 90%"}, {"frequency_cm-1": 120, "symmetry": "Bg", "allowed_in": "Raman", "gruneisen_parameter": 0.1, "slope_cm-1_per_GPa": 0.3, "kinetic_energy_and_motion": "Te 55%, Sb 45%; stretches Sb–Te"}, {"frequency_cm-1": 121, "symmetry": "Au", "allowed_in": "infrared", "gruneisen_parameter": 0.1, "slope_cm-1_per_GPa": 0.8, "kinetic_energy_and_motion": "Te 58%, Sb 42%; stretches Sb–Te"}, {"frequency_cm-1": 129, "symmetry": "Bu", "allowed_in": "infrared", "gruneisen_parameter": -0.2, "slope_cm-1_per_GPa": -1.4, "kinetic_energy_and_motion": "Te 50%, Sb 50%; stretches Sb–Te"}, {"frequency_cm-1": 129, "symmetry": "Ag", "allowed_in": "Raman", "gruneisen_parameter": 0.1, "slope_cm-1_per_GPa": 0.8, "kinetic_energy_and_motion": "Te 60%, Sb 40%; stretches Sb–Te"}, {"frequency_cm-1": 151, "symmetry": "Ag", "allowed_in": "Raman", "gruneisen_parameter": -0.4, "slope_cm-1_per_GPa": -3.3, "kinetic_energy_and_motion": "Te 55%, Sb 45%; stretches Sb–Te"}, {"frequency_cm-1": 151, "symmetry": "Bu", "allowed_in": "infrared", "gruneisen_parameter": -0.5, "slope_cm-1_per_GPa": -3.7, "kinetic_energy_and_motion": "Te 53%, Sb 47%; stretches Sb–Te"}, {"frequency_cm-1": 158, "symmetry": "Bu", "allowed_in": "infrared", "gruneisen_parameter": -0.2, "slope_cm-1_per_GPa": -2.0, "kinetic_energy_and_motion": "Sb 59%, Te 41%; stretches Sb–Te"}, {"frequency_cm-1": 161, "symmetry": "Ag", "allowed_in": "Raman", "gruneisen_parameter": -0.1, "slope_cm-1_per_GPa": -0.7, "kinetic_energy_and_motion": "Sb 54%, Te 46%; stretches Sb–Te"}, {"frequency_cm-1": 172, "symmetry": "Ag", "allowed_in": "Raman", "gruneisen_parameter": -0.11, "slope_cm-1_per_GPa": -1.0, "kinetic_energy_and_motion": "Sb 57%, Te 43%; stretches Sb–Te"}, {"frequency_cm-1": 172, "symmetry": "Bu", "allowed_in": "infrared", "gruneisen_parameter": -0.27, "slope_cm-1_per_GPa": -2.5, "kinetic_energy_and_motion": "Sb 57%, Te 43%; stretches Sb–Te"}], "bulk_modulus_GPa": 19, "percent_change_of_axes_for_1_percent_of_volume": {"a": 0.2, "b": 0.08, "c": 0.75}}, "measured": ["Measured on Sb2Te3 (R-3m): bulk modulus 44.8 GPa (single crystal).", "Measured on Sb2Te3 (R-3m): bulk modulus 40 GPa (equation of state with B' = 4.0)."], "structure": {"cell": {"a": 15.457, "b": 4.247, "c": 10.175, "beta": 95.4}, "sites": [["Sb", "4i", 0.0185, 0, 0.2855], ["Sb", "4i", 0.2352, 0, 0.6837], ["Te", "4i", 0.1698, 0, 0.1454], ["Te", "4i", 0.3638, 0, 0.5035], ["Te", "4i", 0.427, 0, 0.1381]], "relaxed_in": "r²SCAN+rVV10", "starting_structure": "a calculated one from the Materials Project"}, "ground_state": {"method": "r²SCAN+rVV10", "program": "dft", "energy_above_hull_meV_per_atom": 41, "magnetic_order": "none"}, "notes_on_the_results": {"notes": ["In its harmonic spectrum, by frozen waves, a mode at Γ or on the zone's boundary is too soft, beside the calculation's noise, to be sure of its frequency or that it's real.", "The remaining notes are on the crystal's structure and ground state.", "The crystal lies 41 meV per atom above another structure of this formula, a measured one (COD 9007590) in space group R-3m, whose strongest bonds, judged by their lengths, form layers."]}, "run_times": {"this_property": ["r²SCAN+rVV10 relaxation in a fixed cell, 8 runs (10 atoms, 120 k-points): from 6 s (1 step) to 43 s (7 steps) on 16 vCPUs, summing to 2.4 min.", "r²SCAN+rVV10 relaxation in a fixed cell (10 atoms, 120 k-points, 6 steps): 4 s on one H100 GPU.", "r²SCAN+rVV10 finite-difference Γ-point phonons with their ground state, 4 runs (10 atoms): from 4.2 min (120 k-points) to 15 min (480 k-points) on 16 vCPUs (Intel Xeon), summing to 45 min.", "Together these used 13 vCPU-hours and 4 s of an H100."]}}